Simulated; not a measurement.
{"formula": "C11H10BrN3O", "space_group": "P-1", "property": "Bader charges", "method": {"name": "r²SCAN+rVV10, with Bader's analysis of the density", "program": "our DFT code", "known_error": "In our tests on over 100 crystals, our DFT code's and VASP's mean charges of an element differed by 0.01 e in the median, and by about 0.3 e at most, in perchlorates, where our DFT code's match a calculation with all the electrons."}, "notes": ["Sites are numbered by element in the order of the structure's list, and are given only where an element's atoms differ by 0.05 e or more.", "A Bader charge is not an oxidation state: in a salt it's usually smaller, and in an alloy it also counts how the atoms share the space.", "Our own script averages the atoms' charges, and gives any maximum of the density on a bond between two like atoms of a non-metal or metalloid to those atoms.", "The remaining notes are on the crystal's structure and ground state.", "In a crystal of molecules, the gap in r²SCAN+rVV10 was typically 35 to 45% narrower than by G₀W₀ in our tests."], "structure": {"cell": {"a": 5.464, "b": 6.451, "c": 15.085, "alpha": 85.95, "beta": 79.81, "gamma": 89.36}, "sites": [["C", "2i", -0.0051, 0.1156, 0.347], ["C", "2i", 0.153, 0.7107, 0.6643], ["C", "2i", 0.1753, 0.0794, 0.4076], ["C", "2i", 0.2107, 0.5265, 0.6115], ["C", "2i", 0.2803, 0.4183, 0.1224], ["C", "2i", 0.3355, 0.4105, 0.8062], ["C", "2i", 0.3235, 0.8825, 0.3995], ["C", "2i", 0.3453, 0.6264, 0.104], ["C", "2i", 0.3992, 0.619, 0.7871], ["C", "2i", 0.41, 0.2948, 0.1773], ["C", "2i", 0.4649, 0.2865, 0.8609], ["H", "2i", 0.1135, 0.3875, 0.6452], ["H", "2i", 0.1548, 0.5542, 0.5462], ["H", "2i", 0.134, 0.3521, 0.0933], ["H", "2i", 0.1816, 0.3442, 0.7814], ["H", "2i", 0.1982, 0.7488, 0.4126], ["H", "2i", 0.365, 0.1316, 0.1913], ["H", "2i", 0.4099, 0.494, 0.6019], ["H", "2i", 0.4238, 0.8741, 0.3303], ["H", "2i", 0.4114, 0.1257, 0.8774], ["H", "2i", 0.4539, 0.8748, 0.4465], ["O", "2i", 0.2077, 0.209, 0.4601], ["N", "2i", 0.0291, 0.0174, 0.7175], ["N", "2i", 0.1766, 0.9379, 0.7687], ["N", "2i", 0.2544, 0.7497, 0.737], ["Br", "2i", 0.1772, 0.7976, 0.0268]], "relaxed_in": "r²SCAN+rVV10", "starting_structure": "a measured one from the Crystallography Open Database"}, "values": {"mean_charges_e": {"C": 0.19, "H": 0.08, "O": -1.2, "N": -0.55, "Br": -0.08}, "charges_of_unlike_sites_e": {"C1": 0.44, "C2": 0.44, "C3": 1.04, "C4": 0.01, "C5": 0.02, "C6": 0.0, "C7": -0.07, "C8": -0.12, "C9": 0.33, "C10": 0.01, "C11": 0.03, "N1": -0.62, "N2": -0.1, "N3": -0.94}, "mean_basin_volumes_Å3": {"C": 9.9, "H": 6.0, "O": 18.3, "N": 12.3, "Br": 35.1}}, "ground_state": {"method": "r²SCAN+rVV10", "program": "our DFT code", "energy_above_hull_meV_per_atom": 306, "magnetic_order": "none"}, "notes_on_the_results": {"notes": ["The remaining notes are on the crystal's structure and ground state.", "Its volume ends 5% smaller than in the measured structure from which it began. The calculation leaves out thermal and zero-point expansion."]}, "run_times": {"this_property": ["Our DFT code, r²SCAN+rVV10 single point with Bader charges (52 atoms, 80 k-points): 28 s on 16 vCPUs (AMD EPYC)."]}}